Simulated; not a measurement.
{"formula": "Mn", "space_group": "R3c", "property": "magnetocrystalline anisotropy and orbital moments", "method": {"name": "r²SCAN with spin–orbit coupling, in the projected form, by second variation, summed by tetrahedra, without the spins' canting", "program": "dft", "known_error": "On 20 ferromagnetic metals in our tests, given their measured structures and orders, it had the measured easy direction for 16 and the anisotropy constant within a factor of two for 10, but another order can reverse its sign. r²SCAN has no unique form for spins that can tilt. On 60 random magnets with small cells, in the DFT code but with smearing, older PAW data and coarser k-meshes, the spin–orbit part in its multicollinear form, which we trust less, differed from the projected form's by a median of 21%, and had the other sign for 6."}, "notes": ["The remaining notes are on the crystal's structure and ground state.", "A non-collinear magnetic order, of which none was calculated, may be lower.", "r²SCAN can give a metal moments that are too large, or that the real one lacks, and can choose the wrong order.", "r²SCAN's large moments on Mn made several metals' volumes over 5% too large in our tests."], "values": {"anisotropy_constant_MJ_per_m3": 0.085, "anisotropy_energy_meV_per_magnetic_atom": 0.0076, "easy_axis": "c", "direction_is_clear_of_the_k_point_error": true, "orbital_moments_μB": {"spins along c": {"Mn1": 0.006, "Mn2": 0.006}, "spins along a": {"Mn1": 0.007, "Mn2": 0.007}}}, "structure": {"cell": {"a": 6.769, "c": 8.648}, "sites": [["Mn", "6a", 0, 0, 0], ["Mn", "18b", 0.0324, 0.2527, 0.2542]], "relaxed_in": "r²SCAN", "starting_structure": "a calculated one from the Open Quantum Materials Database"}, "ground_state": {"method": "r²SCAN", "program": "dft", "energy_above_hull_meV_per_atom": 64, "magnetic_order": "antiferromagnetic"}, "notes_on_the_results": {"notes": ["In the calculated order, spins are opposed in all of the Mn2–Mn2 pairs at 2.44 Å and in all of the Mn1–Mn2 pairs at 2.62 Å. An element's sites are numbered as they come in the structure. The real crystal's pattern can be another.", "Spin–orbit coupling is added to the collinear state by second variation. In r²SCAN the spin moments within atomic spheres are Mn1 ±3.61, Mn2 ±3.43 μB.", "The easy axis is c. Spins at right angles to it, along a, cost 0.0076 meV per magnetic atom more, so K = 0.085 MJ/m³, to within about 0.018 from the k-points and how they are summed.", "In meV per magnetic atom, the energy along a less that along c is made of +0.0007 from spin–orbit coupling in second variation with smearing, −0.0017 from removing the smearing and +0.0086 from the dipolar fields between the atoms (without a sample's shape). Half the change in each element's spin–orbit energy is Mn +0.0008. That would add up to the first part if second order were exact.", "Orbital moments are means over a site's atoms, projected on orthogonalised (Löwdin) atomic orbitals, in second variation, and positive where parallel to the atom's spin.", "The dipolar part is summed over the spin density of the run without spin–orbit coupling. It leaves out each atom's field on itself, taking an atom to be all the points that lie nearest to it. With touching spheres as the atoms, it would be +0.0065 meV per magnetic atom, in place of +0.0086.", "In its projected form, r²SCAN sees the spin density only along the direction that is being tested, so a tilt of the spins away from that direction has no exchange field. Symmetry lets the spins cant when they lie along some of these directions. The projected form leaves out the energy of that canting, which can exceed the whole anisotropy, and reverse its sign.", "By the DFT code's own check, second variation's spin–orbit part may be off even in sign, through terms of higher order in the coupling or too coarse a k-mesh.", "The finest k-mesh has 4,000 points. The directions' energies are summed on it by tetrahedra, which have no smearing but converge more slowly with the k-mesh. The density, the spin and orbital moments and the elements' shares have a Gaussian smearing of 0.1 eV. The PAW data and the cutoff, of 528 eV, are the defaults of the DFT code.", "The anisotropy is for 0 K, and includes the dipolar energy. We haven't tested the orbital moments against measurements. The anisotropy belongs to the distorted crystal, and can be quite different in space group Pm-3n, with which the relaxation began.", "The remaining notes are on the crystal's structure and ground state.", "The crystal's relaxation began in space group Pm-3n with 8 atoms in the primitive cell, and didn't keep that symmetry.", "Another structure of this formula, in space group Im-3m, lies 64 meV per atom below the crystal."]}, "run_times": {"this_property": ["r²SCAN single point (8 atoms, 500 k-points, spin-polarised): 46 s on 4 vCPUs (Intel Xeon).", "NumPy and SciPy, dipolar sum over the spin density: 4 s on 4 vCPUs (Intel Xeon).", "r²SCAN single point with force-theorem magnetic anisotropy, continued from the converged state (8 atoms, 500 k-points, 4,000-point k-mesh for the non-self-consistent bands, spin-polarised): 9.3 min on 4 vCPUs (Intel Xeon).", "Together these used 41 vCPU-minutes."]}}